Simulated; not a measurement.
{"formula": "Ga2O3", "space_group": "C2/m", "property": "point defect", "of": {"defect": "Ag on Ga's site", "site": ["Ga", "4i", 0.0905, 0, 0.2948]}, "method": {"name": "r²SCAN supercell at one k-point, searched from several starting structures in PBEsol, corrected for its size, and set against HSE06's band edges", "program": "VASP 6.6.1, with our DFT code for the band edges and the permittivity, and pydefect 0.10.1 for the correction", "known_error": "Twenty-nine levels of Ti to Cu, nearly all in tetrahedral semiconductors, were 0.2 eV from measured ones on average, but both in gaps of over 3.5 eV were 0.8 too high; formation energies were 0.5 eV off for Schottky and Frenkel pairs, nearly all in halides, and a like calculation of neutral oxygen vacancies was 0.8 eV off; those tests had no 4d or 5d guest."}, "notes": ["Each charge's spin was chosen at a k-point that splits degenerate levels, and in PBEsol unless another came close there, so a higher one may be the true one. Only the nearest neighbours are listed, so longer bonds may be left out. An element's sites are numbered in the order in which the structure lists them.", "The remaining notes are on the crystal's structure and ground state.", "The gap in r²SCAN is typically 20 to 30% too narrow, by our tests."], "caution": "Some of these results are doubtful; see the notes after them.", "values": {"stable_charges": null, "transition_levels": null, "formation_energy_with_fermi_level_at_valence_band_top_eV": null, "formation_energy_with_fermi_level_in_mid_gap_eV": null}, "structure": {"cell": {"a": 12.255, "b": 3.039, "c": 5.808, "beta": 103.81}, "sites": [["Ga", "4i", 0.0905, 0, 0.2948], ["Ga", "4i", 0.3413, 0, 0.1855], ["O", "4i", 0.1642, 0, 0.6092], ["O", "4i", 0.1733, 0, 0.0635], ["O", "4i", 0.4963, 0, 0.7562]], "relaxed_in": "r²SCAN", "starting_structure": "a measured one from the Crystallography Open Database"}, "ground_state": {"method": "r²SCAN", "program": "our DFT code", "energy_above_hull_meV_per_atom": 0, "magnetic_order": "none"}, "notes_on_the_results": {"notes": ["Charges from +4 to −4 were calculated, in a supercell of 80 atoms whose images lie 9.5 Å apart. There, at one mean-value k-point, away from Γ, VASP relaxed 111 defect structures with PBEsol, and then, with r²SCAN, the best at each charge that the defect held. A relaxation stops, often at its first step in the second functional, once it is predicted to gain under 4 meV more in the first or 8 meV in the second, and that gain is counted. One that runs out of steps may have up to 50 meV left. The size correction (after Kumagai and Oba) uses a static permittivity of 10.0 to 12.4 by axis. Each of two sites of Ga had its own search through the charges. The numbers here are for the site Ga1, on which the defect costs least in PBEsol at a charge of −2.", "The band edges are HSE06's, by our DFT code, 4.2 eV apart. Aligned by the mean electrostatic potential, HSE06's valence-band top lies 0.85 eV below r²SCAN's, and its conduction-band bottom 0.33 eV above r²SCAN's, whose gap is 3.00 eV with the supercell's settings. Unless it is said below, a deep level stays put while those edges move, so its depth changes by that edge's shift.", "The defect's levels aren't settled, since at a charge of 0 a run didn't finish or didn't settle.", "The study goes on without counting those runs of the defect, so none of the numbers below is settled. As the Fermi level rises through the gap, the defect's charge goes from +2 to +1, then 0, then −1, then −2. (+2/+1) lies 0.55 eV above the valence-band top and 3.63 eV below the conduction-band bottom. (+1/0) lies 1.01 eV above the valence-band top and 3.17 eV below the conduction-band bottom. (0/−1) lies 2.30 eV above the valence-band top and 1.88 eV below the conduction-band bottom. (−1/−2) lies 3.28 eV above the valence-band top and 0.90 eV below the conduction-band bottom.", "At a charge of −2, it has 4 O at 2.10 to 2.27 Å, where Ga had 4 O at 1.83 to 1.87 Å. At a charge of −1, with one unpaired electron and 49% of the atoms' spin on one Ag, it has 4 O at 1.96 to 2.23 Å, where Ga had 4 O at 1.83 to 1.87 Å, and lies 0.5 Å off the site. At a charge of 0, it has 4 O at 1.88 to 2.23 Å, where Ga had 4 O at 1.83 to 1.87 Å, and lies 0.6 Å off the site. At a charge of +1, with one unpaired electron and 44% of the atoms' spin on two O, it has 4 O at 1.87 to 2.22 Å, where Ga had 4 O at 1.83 to 1.87 Å, and lies 0.6 Å off the site. At a charge of +2, with two unpaired electrons and 45% of the atoms' spin on two O, it has 4 O at 1.88 to 2.20 Å, where Ga had 4 O at 1.83 to 1.87 Å, and lies 0.6 Å off the site.", "Formation energy, not settled: 3.44 eV with the Fermi level in mid-gap (1.88 eV at the valence-band top and 0.66 eV at the conduction-band bottom), under the conditions of growth that favour the defect most, with chemical potentials, counted from the elements at 0 K, of 0.00 eV for Ag and −3.57 eV for Ga, in equilibrium with elemental Ag and O₂ gas at 1000 K and 1 bar.", "At a charge of −1 the defect can capture a hole from the valence-band top, which frees 2.30 eV. Its luminescence isn't settled, since its levels aren't, so these numbers are only for information. The atoms then move, by 2.6 amu^½ Å in mass-weighted distance, and give 0.81 eV to phonons, so the emission peaks at 1.49 eV. Of that relaxation, 0.33 eV is the correction for the cell's size, mostly for the ions' polarisation beyond it. The motion and its forces are only those within the cell. By the forces that set off that motion, the phonons' mean energy is 57 meV, and so the Huang–Rhys factor is 14. That makes the band 0.51 eV wide at half its height in the cold, and 0.57 eV at 300 K. The two states' parabolas cross 0.69 eV up, which is the classical barrier to capture without light. Any error in HSE06's gap passes into these energies.", "At a charge of 0 at least one starting structure didn't settle, or rearranged the whole cell, and is left out. Where Ag has a partly filled d or f shell, its levels are less sure, since r²SCAN misplaces such a shell.", "The levels on the other site are only for information, and are from r²SCAN's energies, counted from HSE06's valence-band top. On Ga2 it costs 0.83 eV less in mid-gap, and has (+2/+1) at 0.64 eV; (+1/0) at 1.35 eV; (0/−1) at 2.64 eV; (−1/−2) at 3.63 eV, though that isn't settled. On Ga2 the levels aren't settled, since at a charge of 0 a run didn't finish or didn't settle. So a lower state on another site may have been missed.", "No functional gave this defect settled charges or levels, so there are none to compare. The defect wasn't calculated in DD-RSH-CAM.", "Across a series of dopants on Ga's site in this crystal, r²SCAN and HSE06 agree on the trend of the levels that both give as values. Among 8 dopants, 25 pairs of those levels have the same charges and lie at least 5% of the gap apart in some functional, and both put 25 of these pairs in the same order. That leaves out any level that one of them doesn't settle, on which they may agree less. On whether a dopant can turn positive, negative, both or neither anywhere in the gap, they agree for 9 of the 10 whose stable charges both give. DD-RSH-CAM has too few of those levels to be compared."]}, "run_times": {"this_property": ["Our DFT code, r²SCAN single point (10 atoms, 96 k-points): 14 s on 4 vCPUs (Intel Xeon).", "Our DFT code, HSE06 single point with band energies (10 atoms, 72 k-points, bands at 5 k-points): 32 s on 16 vCPUs (Intel Xeon).", "Our DFT code, r²SCAN single point with band energies (10 atoms, 200 k-points, bands at 4 k-points): 5 s on 4 vCPUs (Intel Xeon).", "Our DFT code, r²SCAN DFPT Γ-point phonons, permittivity and Born charges with their ground state (10 atoms, 96 k-points, further k-points of its own for the field's response): 20 s on 16 vCPUs (Intel Xeon).", "pydefect, finite-size charge corrections, 100 runs: 2 to 4 s each on 4 vCPUs, summing to 4.6 min.", "Its runs, timed or not, include those on the perfect crystal, and any on an element, but not those behind its hull of competing phases."]}}